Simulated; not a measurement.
{"reaction": "[Cd(H₂O)₇]²⁺ + C₂H₄NO₂⁻ ⇌ [Cd(C₂H₄NO₂)(H₂O)₄]⁺ + 3 H₂O", "what": "Binding of C₂H₄NO₂⁻, to give Cd(II) with 1 × glycinate, at a net charge of +1", "ligand": {"name": "glycinate", "as_a_neutral_molecule": "C₂H₅NO₂", "SMILES_without_its_movable_protons,_and_with_its_donors_numbered": "[NH2:1]CC([O-:2])=[O:3]"}, "about": "An equilibrium in water at 25 °C and infinite dilution, of the sort that decides what wet etches, cleans and polishes dissolve and keep in solution. A complex here has one central atom, and is given in its lowest form found, with whatever number of bound waters that has. Ions and ligands are crossed to fill series, so many of these species would really precipitate, polymerise or react further, or form too slowly to be seen, and none of that is considered.", "series": ["Binding of C₂H₄NO₂⁻, to give M(II) with 1 × glycinate, at a net charge of +1", "Binding of L, with a charge of −1, to give Cd(II) with 1 × L, at a net charge of +1", "Binding of C₂H₄NO₂⁻, to give Cd(II) with n × glycinate, at a net charge of +2 − n"], "method": {"solvent": "There are two models of the water, both inside a continuum. The fuller one gives each solute 12 explicit outer waters, beyond any that are bound to its centre. The other has no outer waters. The continuum has no hydrogen bonds, and hydrates small or highly charged ions too weakly, so without outer waters a reaction that neutralises charge is often too favourable by many powers of ten.", "structures": "The learned potential OrbMol-v2, with a cheap continuum and corrections from DFT, searched the number of bound waters, the donors, the protons' places, the shape and the conformation. The lowest forms were then relaxed in B3LYP-D4 by PySCF, in C-PCM water with SMD's radii, with def2-SVP on H to F, def2-TZVP on heavier atoms (less the main groups' f functions), and diffuse functions on N, chalcogens and halogens. They were ranked by their free energy in ωB97M-V, the main method, less 8 kJ/mol for each bound water, which is our estimate of its gain from outer waters. The lowest was given outer waters, as were any close second and any likely form with one or two more bound waters, which may last only among outer ones. The lowest of those was then taken, by that method and the potential's vibrations, or by DFT's own where those were in doubt. It's used in every method. The model with no outer waters uses the form from which that cluster was begun, which needn't be its own lowest. Except under its clusters, a species is described below as it is with no outer waters.", "outer_waters": "The learned potential searched about 250 arrangements of the outer waters on that form, and B3LYP-D4 relaxed the whole of the likeliest cluster in which the solute keeps its protons and ligands. Its vibrations are from one-sided differences of DFT's forces, less the potential's estimate of their anharmonic error. A solute X has the chemical potential of X(H₂O)₁₂, less that of (H₂O)₁₂ at a twelfth of the liquid's concentration. One minimum so stands for the liquid's many arrangements. Bound waters may come off as it relaxes, which leaves more than 12 outer ones, and those further ones are subtracted at water's own chemical potential. The solute's conformation isn't searched again among the waters, so it may keep an inner hydrogen bond that they would really open. A free ligand, or an ion with only water's ligands, usually has the mean of two or three independent searches. Any CCSD(T) value with outer waters is ωB97M-V's, plus what CCSD(T) changes in the reaction without them, in which each proton is for this counted as H₃O⁺ less H₂O. There is none if a species has another form among the waters.", "free_energies": "All methods share the terms for nuclear motion: a rigid rotor with B3LYP-D4's unscaled harmonic vibrations, from differences of its forces, with Grimme's free-rotor entropy for modes under about 100 cm⁻¹. Small imaginary wavenumbers, which waters' nearly free turns often give, count as real. The terms include the spin's multiplicity and the symmetry number, which for a complex and its clusters is that of its donors on the nearest ideal polyhedron, halved if it's chiral and its ligand isn't. A linear complex has the whole molecule's, if that is larger. Other forms, conformers and orbital degeneracy aren't counted. Solutes are at 1 mol/L, and water is the pure liquid.", "energies": "Final energies are single points by PySCF, in the def2-TZVPD basis with density fitting, in SMD's continuum of water at 25 °C, with SMD18's radii for Br and I and at least 2 Å for each metal. Elements past Kr have def2's scalar-relativistic core potentials, and there is no other relativity, no spin–orbit coupling and no counterpoise correction. The second continuum is C-PCM, with 1.2 times the van der Waals radii (1.32 Å for H, and at least 2.4 Å for metals) and no surface tensions. The values in a vacuum are on the same structures. There most ions with two or more negative charges don't bind their last electrons, which only the basis holds in. CCSD(T) is a composite estimate of its basis limit in a vacuum, with ωB97M-V's solvation energy added: Hartree–Fock in quadruple zeta, MP2's correlation extrapolated from triple and quadruple zeta (both by PySCF), and Psi4's DLPNO-CCSD(T) less its local MP2 in triple zeta, with its normal cut-offs, but for a tight one on pairs and looser ones on triples. The bases are jun-cc-pV(n+d)Z for H, B to F and Al to Cl, cc-pwCVnZ for the d block, and aug-cc-pwCVnZ less its highest diffuse shell for the heavier p block, with core potentials from Cu on. The d block's outer cores and the heavier p block's d shells are correlated, and other cores are frozen. On 14 small reactions of ours, the local approximation was 0.014 eV (0.6% of their mean size) from canonical CCSD(T) on average, and at most 0.04 eV (3%), and bound every complex a little too weakly.", "water": "With outer waters, a water molecule's chemical potential is the step from (H₂O)₁₂ to (H₂O)₁₃, by the means of about 16 searches of each. Without them, it's that of one molecule in the continuum, at 55.34 mol/L.", "properties": "Charges, spins and Wiberg's bond orders are of ωB97M-V's orbitals in SMD, in intrinsic atomic orbitals that are built on the free atoms' Hartree–Fock orbitals. The frontier levels are that calculation's too, where the lowest empty one is often a diffuse state, and the dipole is about the centre of mass.", "tests": "Of 464 species that were searched again with twice the starts, 13 came out over 14 kJ/mol lower with outer waters, which is 2.5 powers of ten in a constant, and 13 as much higher. The largest fall was 25 kJ/mol. Of 925 searches of outer waters on ions that had several, 1 ended over 25 kJ/mol above their middle one, or the lower of two. Such a stray is left out, but wouldn't be noticed in a complex with a ligand, which nearly always has only one. In 189 reactions with no outer waters, ωB97M-V/def2-QZVPPD was 2.9 kJ/mol from the main method on average (4.2% of their free energies' mean size). In 189 reactions with no outer waters, ωB97M-V by Psi4 was 0.9 kJ/mol from the main method on average (1.3% of their free energies' mean size).", "runs": "The runs below include those on rival forms, whose warnings needn't apply to the forms that are used."}, "results": [{"model": "with 12 outer waters", "equation": "[Cd(H₂O)₇]²⁺ + C₂H₄NO₂⁻ ⇌ [Cd(C₂H₄NO₂)(H₂O)₄]⁺ + 3 H₂O", "known_error": "Against 553 binding constants that were measured, or follow from measured constants, ωB97M-V's values with 12 outer waters were 2.5 powers of ten off on average (50% of their mean size), with a mean error of +1.8. The other methods' average misses were: PBE0-D3(BJ) 3.3, r²SCAN-D4 2.9, CCSD(T) 2.5 (on 131). Between like-charged cases that differ only in the ion or the ligand, the 2741 changes were off by 67% of their measured mean size, and 92% of the 1754 of a power of ten or more had the right sign. Within one oxidation state, the 2708 changes were off by 67% of their measured mean size, and 92% of the 1736 of a power of ten or more had the right sign. The check of ωB97M-V, whose marks were 2 powers of ten, 50% and 85%, was missed. For the 172 with a ligand that we class, like this one, as binding by two donors, the mean error was +2.3, with a standard deviation of 1.8. For the 137 with this case's charges, the mean error was +1.3, with a standard deviation of 2.0. For the 25 with this ion, the mean error was +1.1, with a standard deviation of 2.6. For the 20 with this ligand, the mean error was +0.5, with a standard deviation of 1.9.", "scatter": "Independent searches of one solute's outer waters scatter by about 6 kJ/mol, which here is a standard deviation of about 1.4 in the value.", "log₁₀ K of binding": {"ωB97M-V": 6.1, "PBE0-D3(BJ)": 9.8, "r²SCAN-D4": 6.5, "CCSD(T)": 8.1}, "agreement": "The 4 methods agree in sign, and span 3.7, or 61% of ωB97M-V's value. They share the structures and the model of the water, whose errors aren't in that spread."}, {"model": "with no outer waters", "equation": "[Cd(H₂O)₇]²⁺ + C₂H₄NO₂⁻ ⇌ [Cd(C₂H₄NO₂)(H₂O)₄]⁺ + 3 H₂O", "known_error": "Against 553 binding constants that were measured, or follow from measured constants, ωB97M-V's values with no outer waters were 9.3 powers of ten off on average (185% of their mean size), with a mean error of +9.3. The other methods' average misses were: PBE0-D3(BJ) 10.0, r²SCAN-D4 10.1, LC-ωPBE-D3(BJ) 10.4, CCSD(T) 9.1 (on 188). Between like-charged cases that differ only in the ion or the ligand, the 2741 changes were off by 121% of their measured mean size, and 93% of the 1754 of a power of ten or more had the right sign. Within one oxidation state, the 2708 changes were off by 120% of their measured mean size, and 93% of the 1736 of a power of ten or more had the right sign. The check of ωB97M-V, whose marks were 2 powers of ten, 50% and 85%, was missed. For the 172 with a ligand that we class, like this one, as binding by two donors, the mean error was +9.8, with a standard deviation of 4.6. For the 137 with this case's charges, the mean error was +7.7, with a standard deviation of 4.2. For the 25 with this ion, the mean error was +6.9, with a standard deviation of 4.5. For the 20 with this ligand, the mean error was +7.0, with a standard deviation of 3.0.", "log₁₀ K of binding": {"ωB97M-V": 12.6, "PBE0-D3(BJ)": 14.4, "r²SCAN-D4": 12.3, "LC-ωPBE-D3(BJ)": 15.1, "CCSD(T)": 14.6}, "agreement": "The 5 methods agree in sign, and span 2.8, or 22% of ωB97M-V's value. They share the structures and the model of the water, whose errors aren't in that spread.", "in_another_continuum": {"ωB97M-V in C-PCM": 16.9}}], "free_energy's_parts_kJ_per_mol": {"ωB97M-V energy in a vacuum": -716.6, "ωB97M-V SMD solvation": 677.4, "B3LYP-D4 nuclear motion, with spin and symmetry": -33.0, "total with no outer waters": -72.1, "ωB97M-V change to the model with outer waters": 37.1, "total with 12 outer waters": -35.0}, "species": [{"species": "[Cd(H₂O)₇]²⁺", "spin": "singlet", "coordination_number": 7, "shape": "capped trigonal prismatic", "bonds_to_the_centre": [{"donor": "H₂O", "B3LYP-D4_lengths_Å": [2.363, 2.377, 2.39, 2.394, 2.402, 2.414, 2.434], "ωB97M-V_bond_orders": [0.1, 0.1, 0.09, 0.09, 0.09, 0.09, 0.08]}], "ωB97M-V_charges_e": {"Cd": 1.61, "H₂O, on average": 0.06}, "most_positive_proton": {"on": "O", "ωB97M-V_charge_e": 0.429, "B3LYP-D4_bond_length_Å": 0.971}, "ωB97M-V_levels_eV": {"highest filled": -11.826, "lowest empty": 0.205}, "ωB97M-V_dipole_D": 5.0, "ωB97M-V_SMD_solvation_energy_kJ_per_mol": -905.4, "CCSD_T1_diagnostic": 0.0099, "B3LYP-D4_zero_point_energy_kJ_per_mol": 440.9, "B3LYP-D4_symmetric_stretch_of_the_bonds_to_the_centre_cm⁻¹": 290, "symmetry_number": 2, "searched": {"relaxations by the learned potential": 264, "constitutions ranked by DFT": 12, "forms that DFT began to relax": 7}, "other_forms": [{"form": "[Cd(H₂O)₆]²⁺", "spin": "singlet", "shape": "octahedral", "donors": {"H₂O": 6}, "free_energy_above_it_with_no_outer_waters_kJ_per_mol": {"ωB97M-V": -4.4, "PBE0-D3(BJ)": -9.8, "r²SCAN-D4": -1.4, "LC-ωPBE-D3(BJ)": -11.4}}, {"form": "[Cd(H₂O)₅]²⁺", "spin": "singlet", "shape": "trigonal bipyramidal", "donors": {"H₂O": 5}, "free_energy_above_it_with_no_outer_waters_kJ_per_mol": {"ωB97M-V": 10.3, "PBE0-D3(BJ)": 2.7, "r²SCAN-D4": 17.3, "LC-ωPBE-D3(BJ)": -0.6}}], "forms_compared_with_outer_waters": {"about": "Each is from its own search, and as DFT left it. Their free energies are by ωB97M-V and the learned potential's vibrations, and are unsure by about 10 kJ/mol. ", "forms": [{"form": "[Cd(H₂O)₇]²⁺", "spin": "singlet", "shape": "capped trigonal prismatic", "donors": {"H₂O": 7}, "free_energy_kJ_per_mol": 0}, {"form": "[Cd(H₂O)₆]²⁺", "spin": "singlet", "shape": "octahedral", "donors": {"H₂O": 6}, "free_energy_kJ_per_mol": 0}]}, "its_clusters_with_outer_waters": [{"hydrogen_bonds_given_to_the_outer_waters": 13, "hydrogen_bonds_taken_from_them": 3, "ωB97M-V_charge_on_them_e": 0.59, "B3LYP-D4_bonds_to_the_centre_Å": {"H₂O": [2.393, 2.398, 2.408, 2.408, 2.417, 2.456, 2.457]}, "ωB97M-V_chemical_potential_less_that_with_no_outer_waters_kJ_per_mol": -9.7}, {"hydrogen_bonds_given_to_the_outer_waters": 14, "hydrogen_bonds_taken_from_them": 4, "ωB97M-V_charge_on_them_e": 0.58, "B3LYP-D4_bonds_to_the_centre_Å": {"H₂O": [2.386, 2.4, 2.403, 2.42, 2.434, 2.437, 2.493]}, "ωB97M-V_chemical_potential_less_that_with_no_outer_waters_kJ_per_mol": -15.1}]}, {"species": "C₂H₄NO₂⁻", "spin": "singlet", "most_positive_proton": {"on": "N", "ωB97M-V_charge_e": 0.298, "B3LYP-D4_bond_length_Å": 1.021}, "ωB97M-V_most_negative_donor's_charge_e": -0.8, "ωB97M-V_levels_eV": {"highest filled": -9.152, "lowest empty": 1.204}, "ωB97M-V_dipole_D": 8.14, "ωB97M-V_SMD_solvation_energy_kJ_per_mol": -314.9, "CCSD_T1_diagnostic": 0.0159, "B3LYP-D4_zero_point_energy_kJ_per_mol": 174.2, "symmetry_number": 1, "searched": {"relaxations by the learned potential": 132, "constitutions ranked by DFT": 1, "forms that DFT began to relax": 1}, "its_clusters_with_outer_waters": [{"hydrogen_bonds_given_to_the_outer_waters": 0, "hydrogen_bonds_taken_from_them": 6, "ωB97M-V_charge_on_them_e": -0.44, "ωB97M-V_chemical_potential_less_that_with_no_outer_waters_kJ_per_mol": -21.5}, {"hydrogen_bonds_given_to_the_outer_waters": 0, "hydrogen_bonds_taken_from_them": 6, "ωB97M-V_charge_on_them_e": -0.46, "ωB97M-V_chemical_potential_less_that_with_no_outer_waters_kJ_per_mol": -17.7}, {"hydrogen_bonds_given_to_the_outer_waters": 0, "hydrogen_bonds_taken_from_them": 5, "ωB97M-V_charge_on_them_e": -0.42, "ωB97M-V_chemical_potential_less_that_with_no_outer_waters_kJ_per_mol": -10.9}]}, {"species": "[Cd(C₂H₄NO₂)(H₂O)₄]⁺", "spin": "singlet", "coordination_number": 6, "shape": "octahedral", "opposite_each_other": ["H₂O and H₂O", "H₂O and amine N of C₂H₄NO₂", "H₂O and carboxyl O of C₂H₄NO₂"], "bonds_to_the_centre": [{"donor": "carboxyl O of C₂H₄NO₂", "B3LYP-D4_lengths_Å": [2.298], "ωB97M-V_bond_orders": [0.12]}, {"donor": "amine N of C₂H₄NO₂", "B3LYP-D4_lengths_Å": [2.303], "ωB97M-V_bond_orders": [0.18]}, {"donor": "H₂O", "B3LYP-D4_lengths_Å": [2.342, 2.359, 2.394, 2.398], "ωB97M-V_bond_orders": [0.1, 0.1, 0.09, 0.09]}], "ωB97M-V_charges_e": {"Cd": 1.57, "C₂H₄NO₂": -0.8, "H₂O, on average": 0.06}, "most_positive_proton": {"on": "O", "ωB97M-V_charge_e": 0.432, "B3LYP-D4_bond_length_Å": 0.971}, "ωB97M-V_levels_eV": {"highest filled": -9.904, "lowest empty": 0.386}, "ωB97M-V_dipole_D": 20.94, "ωB97M-V_SMD_solvation_energy_kJ_per_mol": -450.5, "CCSD_T1_diagnostic": 0.0129, "B3LYP-D4_zero_point_energy_kJ_per_mol": 432.2, "symmetry_number": 1, "searched": {"relaxations by the learned potential": 528, "constitutions ranked by DFT": 85, "forms that DFT began to relax": 18}, "other_forms": [{"form": "[Cd(C₂H₄NO₂)(H₂O)₃]⁺", "spin": "singlet", "shape": "trigonal bipyramidal", "donors": {"amine N of C₂H₄NO₂": 1, "carboxyl O of C₂H₄NO₂": 1, "H₂O": 3}, "free_energy_above_it_with_no_outer_waters_kJ_per_mol": {"ωB97M-V": 6.7, "PBE0-D3(BJ)": 3.7, "r²SCAN-D4": 9.2, "LC-ωPBE-D3(BJ)": 2.8}}, {"form": "[Cd(C₂H₄NO₂)(H₂O)₅]⁺", "spin": "singlet", "shape": "octahedral", "donors": {"amine N of C₂H₄NO₂": 1, "H₂O": 5}, "free_energy_above_it_with_no_outer_waters_kJ_per_mol": {"ωB97M-V": 29.8, "PBE0-D3(BJ)": 27.3, "r²SCAN-D4": 24.9, "LC-ωPBE-D3(BJ)": 33.1}}], "B3LYP-D4_harmonic_wavenumbers_cm⁻¹": "51i 40i 12i 33 39 48 54 67 75 77 92 98 126 149 177 202 225 242 260 288 381 383 393 401 401 464 471 481 497 499 552 590 713 897 936 1038 1081 1159 1313 1357 1401 1441 1569 1574 1575 1575 1589 1603 3063 3120 3494 3566 3749 3752 3753 3754 3825 3829 3830 3830", "B3LYP-D4_atoms_Å": "Cd 0.000 0.000 0.000; N -1.935 -0.439 1.169; C -2.950 0.556 0.791; C -2.372 1.923 0.387; O -3.160 2.891 0.380; O -1.146 1.992 0.044; H -2.285 -1.387 1.020; H -1.710 -0.363 2.163; H -3.495 0.183 -0.091; H -3.690 0.715 1.590; O 1.086 -2.094 0.019; O -0.897 -0.630 -2.133; O 1.740 0.891 -1.289; O 1.399 0.639 1.835; H 1.547 -0.097 2.450; H -1.797 -0.282 -2.243; H 2.048 -2.004 0.118; H 2.594 0.861 -0.828; H 1.878 0.399 -2.114; H -0.993 -1.593 -2.210; H 0.970 1.327 2.369; H 0.807 -2.643 0.771", "forms_compared_with_outer_waters": {"about": "Each is from its own search, and as DFT left it. Their free energies are by ωB97M-V and the learned potential's vibrations, and are unsure by about 10 kJ/mol. ", "forms": [{"form": "[Cd(C₂H₄NO₂)(H₂O)₄]⁺", "spin": "singlet", "shape": "octahedral", "donors": {"amine N of C₂H₄NO₂": 1, "carboxyl O of C₂H₄NO₂": 1, "H₂O": 4}, "free_energy_kJ_per_mol": 0}, {"form": "[Cd(C₂H₄NO₂)(H₂O)₅]⁺", "spin": "singlet", "shape": "pentagonal bipyramidal", "donors": {"amine N of C₂H₄NO₂": 1, "carboxyl O of C₂H₄NO₂": 1, "H₂O": 5}, "free_energy_kJ_per_mol": 10}]}, "its_clusters_with_outer_waters": [{"hydrogen_bonds_given_to_the_outer_waters": 9, "hydrogen_bonds_taken_from_them": 6, "ωB97M-V_charge_on_them_e": 0.2, "B3LYP-D4_bonds_to_the_centre_Å": {"amine N of C₂H₄NO₂": [2.297], "carboxyl O of C₂H₄NO₂": [2.377], "H₂O": [2.342, 2.349, 2.385, 2.387]}, "ωB97M-V_chemical_potential_less_that_with_no_outer_waters_kJ_per_mol": -19.1}], "the_first_cluster's_B3LYP-D4_atoms_Å": "Cd 0.000 0.000 0.000; N -0.997 -0.426 2.025; C -2.250 0.325 2.138; C -2.240 1.669 1.402; O -3.199 2.445 1.605; O -1.273 1.914 0.606; H -1.153 -1.429 2.184; H -0.325 -0.121 2.733; H -3.063 -0.266 1.688; H -2.533 0.516 3.185; O 1.045 -2.020 -0.589; O -1.920 -0.580 -1.295; O 0.879 0.953 -1.951; O 2.022 0.801 0.978; H 2.098 0.344 1.857; H -1.895 0.016 -2.078; H 1.813 -1.781 -1.164; H 1.555 0.321 -2.292; H 0.146 1.009 -2.608; H -1.757 -1.490 -1.631; H 1.808 1.754 1.158; H 1.379 -2.445 0.241; O -2.327 -4.576 0.213; H -2.125 -5.519 0.123; H -1.890 -4.142 -0.562; O -1.506 1.363 -3.213; H -1.669 2.218 -2.736; H -1.780 1.496 -4.132; O -3.795 4.506 -0.121; H -3.555 3.803 0.534; H -3.632 5.343 0.339; O -1.616 3.497 -1.555; H -2.396 4.032 -1.294; H -1.479 2.930 -0.752; O -1.096 -3.415 2.339; H -1.372 -3.865 3.151; H -1.558 -3.887 1.597; O 2.864 -0.907 -2.266; H 3.347 -1.289 -3.014; H 3.532 -0.439 -1.697; O 1.200 3.731 -1.591; H 1.267 2.767 -1.761; H 0.235 3.891 -1.662; O 2.086 -0.688 3.226; H 1.947 -1.575 2.812; H 2.938 -0.748 3.685; O 1.527 -3.014 1.874; H 2.053 -3.813 2.033; H 0.587 -3.255 2.092; O 4.325 0.427 -0.442; H 3.523 0.633 0.104; H 4.662 1.287 -0.733; O -1.098 -3.166 -1.781; H -0.914 -3.556 -2.649; H -0.225 -2.868 -1.418; O 1.089 3.350 1.171; H 0.184 2.977 1.151; H 1.235 3.601 0.228"}], "run_times": ["a search by a learned potential (OrbMol-v2, with a cheap continuum), with single points by B3LYP-D4 in C-PCM water in PySCF, 4 runs (3 to 25 atoms): 18 to 700 s each on 8 vCPUs (AMD EPYC).", "relaxation of the likeliest forms by B3LYP-D4 in C-PCM water, in PySCF, 6 runs (16 to 28 atoms): 116 to 1,210 s each on 8 vCPUs (AMD EPYC, Intel Xeon).", "a search by a learned potential (OrbMol-v2, with a cheap continuum), with single points and forces by B3LYP-D4 in C-PCM water in PySCF, 3 runs (25 to 28 atoms): 228 to 862 s each on 8 vCPUs (AMD EPYC, Intel Xeon).", "relaxation of the likeliest forms by B3LYP-D4 in C-PCM water, in PySCF, 2 runs (3 to 9 atoms): 17 to 30 s each on 4 vCPUs (AMD EPYC).", "vibrations by B3LYP-D4 in C-PCM water, in PySCF, 2 runs (3 to 9 atoms): 5 to 64 s each on 4 vCPUs (AMD EPYC, Intel Xeon).", "def2-TZVPD single points in PySCF, in four functionals in SMD water, and in ωB97M-V also in C-PCM and a vacuum, 17 runs (3 to 25 atoms): 11 to 987 s each on 4 vCPUs (AMD EPYC, Intel Xeon).", "vibrations by B3LYP-D4 in C-PCM water, in PySCF, 7 runs (16 to 25 atoms): 158 to 694 s each on 16 vCPUs (AMD EPYC, Intel Xeon).", "a search of outer waters by a learned potential (OrbMol-v2, with a cheap continuum), 9 runs (45 to 61 atoms): 699 to 1,323 s each on 32 vCPUs (AMD EPYC, Intel Xeon).", "relaxation with outer waters by B3LYP-D4 in C-PCM water, in PySCF, 9 runs (45 to 61 atoms): 500 to 1,038 s each on 16 vCPUs (AMD EPYC, Intel Xeon).", "def2-TZVPD single points in PySCF, in three functionals in SMD water, 4 runs (58 to 61 atoms): 701 to 1,262 s each on 32 vCPUs (AMD EPYC, Intel Xeon).", "def2-TZVPD single points in PySCF, in three functionals in SMD water, 5 runs (45 to 55 atoms): 602 to 1,082 s each on 16 vCPUs (AMD EPYC).", "vibrations with outer waters by B3LYP-D4 in C-PCM water, in PySCF, 10 runs (45 to 58 atoms): 1,414 to 2,893 s each on 32 vCPUs (AMD EPYC).", "a search for forms with more bound waters by a learned potential (OrbMol-v2, with a cheap continuum), with single points by B3LYP-D4 in C-PCM water in PySCF (25 atoms): 70 s on 8 vCPUs (AMD EPYC)."]}